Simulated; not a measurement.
{"formula": "NaIn", "space_group": "Fd-3m", "property": "orbital make-up of the electronic states", "method": {"name": "r²SCAN, with Löwdin's projections of the states", "program": "our DFT code", "known_error": "In our tests on 61 crystals, our DFT code and VASP agreed within 0.05 eV on a centre and 1 point on a share nine times in ten, but another choice of orbitals often changes a share by 10 to 60% of itself, and typically moves a centre by 0.1 eV, or by 0.3 for an early metal's d and 0.7 for a metal's p."}, "notes": ["Our DFT code projects the states on free atoms' orbitals, made orthogonal by Löwdin's method, and our own script averages over energy, so counts and shares are approximate.", "A shell's centre is the mean energy of the middle 80% of its filled states, over all its element's atoms, and its marks are the means around their 10% and 90% points. Its count includes its share of the bonds, so a formally empty shell has one too.", "Energies are from the Fermi level, and states are counted down to −17 eV. A shell may have gaps between its marks, so its centre is a mean and needn't be a level. Weight in a distant band can pull a mark far out, and the centre too.", "Densities of states are of both spins, and are converged to about 5%, except beside narrow peaks and in dips. Those at the Fermi level are averaged over about 0.1 eV, so beside a steep edge they take in its tail.", "The rest of the states lies in shells that aren't named, such as most elements' outer s, or in no orbital, as between the atoms. Most metals' empty p shells aren't projected on, so their neighbours' counts and shares take in part of that weight.", "These states are calculated without spin–orbit coupling, which would split In 5p."], "caution": "The crystal's structure or ground state is in some doubt; see the notes after the results.", "structure": {"origin_choice": 2, "cell": {"a": 7.322}, "sites": [["Na", "8a", 0.125, 0.125, 0.125], ["In", "8b", 0.375, 0.375, 0.375]], "relaxed_in": "r²SCAN", "starting_structure": "a measured one from the Crystallography Open Database"}, "values": {"filled_shells": {"In 5s": {"electrons_per_atom": 1.2, "centre_eV": -5.86, "lower_mark_eV": -7.8, "upper_mark_eV": -2.7}, "In 5p": {"electrons_per_atom": 2.4, "centre_eV": -2.53, "lower_mark_eV": -6.0, "upper_mark_eV": -0.8}}, "states_at_the_fermi_level_per_eV_per_atom": 0.14, "mean_states_per_eV_per_atom_in_ranges_from_the_fermi_level": {"−1.5 to 0 eV": 0.25, "−0.3 to 0 eV": 0.096, "0 to 0.3 eV": 0.21, "0 to 1.5 eV": 0.39}, "shares_at_the_fermi_level_percent": {"In 5p": 55, "In 5s": 26, "the rest": 20}, "states_at_the_fermi_level_per_eV_per_atom_of_its_element": {"In 5s": 0.072, "In 5p": 0.15}}, "ground_state": {"method": "r²SCAN", "program": "our DFT code", "energy_above_hull_meV_per_atom": 0, "magnetic_order": "none"}, "notes_on_the_results": {"notes": ["Within 1.5 eV of the Fermi level the density of states, per eV and atom and averaged over about 0.1 eV, is highest (0.64) at +0.80 eV. It stays above half of that from +0.43 to +1.28 eV. Within 1.5 eV of the Fermi level it is lowest (0.089) at −0.20 eV.", "The remaining notes are on the crystal's structure and ground state.", "Learned potentials relaxed some other structures of this formula and put them higher, and DFT didn't calculate them, so one may still be lower."]}, "run_times": {"this_property": ["Our DFT code, r²SCAN single point with density of states (4 atoms, 9×9×9 k-mesh, 16×16×16 k-mesh for the density of states): 7 s on 4 vCPUs (AMD EPYC)."]}}